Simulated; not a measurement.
{"formula": "HfRu5Al4", "space_group": "P4/mmm", "property": "optical response and colour of a metal", "method": {"name": "r²SCAN", "program": "dft", "known_error": "In our tests on 21 metals, its reflectance near 633 nm missed the measured one by 4 percentage points in the median, but by 19 to 28 in copper, TiN and AuAl₂, and in an earlier test by 38 in VN."}, "notes": ["The spectrum is that of independent particles, without local fields or spin–orbit coupling. The free electrons' damping isn't calculated, but taken as 0.1 eV. The transitions between bands are smeared by 0.1 eV, and their lifetimes, which would smooth peaks and dips, are left out.", "A reflectance is a flat surface's at normal incidence, and the colour is that of its mirror reflection in daylight. They and ε are means over polarisations. The film is free-standing and has that mean ε, and the sunlight is AM1.5G. The sphere is far smaller than the wavelength, and a value for a range is a mean over photon energy. The dip is the lowest clear local minimum from 390 to 750 nm, and its place is only rough.", "The lowest plasmon is taken as the first energy at which ε₁ rises through zero with an ε₂ under 2, or under 5 if that zero is sharp. The strongest peak of energy loss can lie far higher. Over 8 eV ε₁ often grazes zero, so the plasmon can be many eV wide, and another zero could have counted. Its energy hasn't been tested against measurement."], "structure": {"cell": {"a": 3.058, "c": 15.002}, "sites": [["Hf", "1a", 0, 0, 0], ["Ru", "1d", 0.5, 0.5, 0.5], ["Ru", "2h", 0.5, 0.5, 0.1098], ["Ru", "2h", 0.5, 0.5, 0.3049], ["Al", "2g", 0, 0, 0.2084], ["Al", "2g", 0, 0, 0.4025]], "relaxed_in": "r²SCAN", "starting_structure": "a calculated one from the Alexandria database"}, "values": {"unscreened_plasma_energy_of_free_electrons_eV": 5.79, "least_unscreened_plasma_energy_over_polarisations_eV": 4.37, "polarisation_of_plasmon_and_onset": "across c", "lowest_plasmon_eV": 22.78, "interband_onset_eV": null, "reflectance_percent": {"450 nm": 41, "550 nm": 37, "633 nm": 32, "650 nm": 32}, "permittivity_at_633_nm": {"ε1": 2.9, "ε2": 7.2}, "dip_in_reflectance": {"wavelength_nm": 630, "reflectance_percent": 32}, "interband_ε2": {"0.5 eV": 61, "0.75 eV": 20, "1 eV": 8.2, "1.25 eV": 5.4, "1.5 eV": 6.4, "2 eV": 7.3, "3 eV": 13, "5 eV": 9.0}, "colour_CIELAB": {"L*": 67, "a*": -3, "b*": -5, "C*": 6}, "sunlight_absorbed_by_an_opaque_piece_percent": 41, "daylight_through_a_10_nm_film_percent": 40, "width_of_hyperbolic_range_eV": 0.0, "absorption_of_a_small_sphere_in_water_um2_per_um3": {"400 to 700 nm": 16, "700 to 1350 nm": 10}, "mean_interband_ε2_from_800_to_2500_nm": 15}, "ground_state": {"method": "r²SCAN", "program": "dft", "energy_above_hull_meV_per_atom": 31, "magnetic_order": "none"}, "notes_on_the_results": {"notes": ["The free electrons' plasma energy is 5.79 eV (6.4 across c and 4.4 along c). The plasmon is given for light polarised across c, where the crystal conducts best. That polarisation's ε₁ first rises through zero at 1.80 eV, but with an ε₂ of 6.4 that is too damped to count as a plasmon. The lowest zero that is sharp, or has little loss, is the plasmon at 22.78 eV.", "Up to 8 eV, the mean ε₂ of the transitions between bands has local peaks of 14 at 3.4 eV and 9.1 at 6.7 eV. For light polarised across c, the ε₂ of the transitions between bands is already over 1 at 0.3 eV, the lowest energy that is looked at, so no onset is given. A clear window, in which it stays under 1 just above the plasmon, is looked for only where the plasmon lies under 5 eV.", "At 633 nm, depending on the polarisation, it reflects 30% across c and 36% along c, a contrast of 6 points.", "Between 0.5 and 5 eV, a small sphere of it in water absorbs with its most prominent peak at 1.73 eV, where its cross-section for each volume is 25 μm² per μm³ and ε is −1.5 + 6.6i for the polarisation that absorbs most. By 5 eV that cross-section has risen further, to 52. The sphere's plasmon needs ε₁ near −3.5 and a small ε₂.", "From 4.39 eV to 5.22 eV, ε₁ is negative for one polarisation and positive for another, and that is the widest of several such stretches. But to count as hyperbolic it has to be larger in size than ε₂ in both, and no such range is 0.05 eV wide. Within that stretch it comes nearest at 5.05 eV, where ε is −1.2 + 8.8i across c and 1.3 + 9.7i along c."]}, "run_times": {"this_property": ["r²SCAN single point with independent-particle optics (10 atoms, 392 k-points, 135 bands, k·p interpolation between the k-points): 1.8 min on 4 vCPUs (AMD EPYC)."]}}